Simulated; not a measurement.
{"formula": "YMg3Ni", "space_group": "P2_1/m", "property": "relaxed structure and formation energy", "method": {"name": "r²SCAN", "program": "dft", "known_error": "On alloys and other crystals with few anions or none in our tests, it missed measured formation enthalpies by 0.05 eV per atom and volumes by 1.5% on average. Its competing phases and elements may have used any of our builds. Put on one zero, their energies agreed within 0.13 meV per atom in nine of ten, but about one magnetic run in fifty ended in another state."}, "notes": ["A learned potential took the relaxation's first steps, and DFT finished it. No distortion of lower symmetry was looked for, except any that an order of spins or orbitals brings, so the crystal may be unstable against one.", "The hull is built from a list of measured and predicted phases of these elements, in the same method. Most of those were relaxed by a learned potential and then loosely by DFT, which in a few left the potential's cell as it was.", "In our tests the cohesive energies of 22 transition metals missed by 0.4 eV per atom on average, and a compound carries its elements' errors in proportion.", "The states at the Fermi level are averaged over about 0.1 eV.", "A label such as Mg1 counts that element's sites, in the structure's order.", "The formation energy is relative to hcp Y (ferromagnetic in r²SCAN, unlike the real metal; the moments lower that metal by about 40 meV per Y atom), hcp Mg and ferromagnetic fcc Ni.", "Our list of phases has no other structure of this formula, so none was compared."], "values": {"formation_energy_eV_per_atom": -0.153, "energy_above_hull_meV_per_atom": 22, "cohesive_energy_eV_per_atom": 2.93, "band_gap_eV": 0.0, "states_at_fermi_level_per_eV_per_atom": 0.42, "unenhanced_sommerfeld_coefficient_mJ_per_K2_per_mol_of_atoms": 0.98, "density_g_per_cm3": 3.45, "volume_Å3_per_atom": 21.21, "magnetic_order": "none", "dimensions_of_bonding": 3, "is_polar": false, "nearest_neighbours_Å": {"Mg–Ni": 2.68, "Y–Ni": 2.75}, "neighbours": {"Y": "4 Ni (1 at 2.75, 1 at 2.81 and 2 at 3.11 Å), 9 Mg at 3.19 to 3.57 Å and 2 Y at 3.54 Å", "Mg1": "1 Ni at 2.76 Å, 8 Mg at 3.05 to 3.35 Å and 3 Y at 3.57 Å", "Mg2": "2 Ni at 2.68 and 2.73 Å, 6 Mg at 2.87 to 3.35 Å and 3 Y (1 at 3.19, 1 at 3.28 and 1 at 3.38 Å)", "Ni": "5 Mg (2 at 2.68, 2 at 2.73 and 1 at 2.76 Å) and 4 Y (1 at 2.75, 1 at 2.81 and 2 at 3.11 Å)"}, "shortest_distances_of_other_pairs_Å": {"Ni–Ni": 3.35}, "lowest_mixture_of_other_formulas": [{"formula": "YMg5Ni", "space_group": "Cmcm", "share_of_atoms": 0.6, "formation_energy_eV_per_atom": -0.127, "structure_is_by_analogy": true}, {"formula": "Y2Mg3Ni2", "space_group": "Cmmm", "share_of_atoms": 0.4, "formation_energy_eV_per_atom": -0.248, "structure_is_by_analogy": true}], "energy_above_that_mixture_meV_per_atom": 22}, "structure": {"cell": {"a": 5.256, "b": 5.79, "c": 7.227, "beta": 105.26}, "sites": [["Y", "2e", 0.1131, 0.25, 0.4047], ["Mg", "2e", 0.0084, 0.25, 0.896], ["Mg", "4f", 0.4795, 0.5021, 0.7898], ["Ni", "2e", 0.6659, 0.25, 0.5338]], "relaxed_in": "r²SCAN", "before_relaxation": {"source": "a calculated one from the Alexandria database", "space_group": "P2_1/m", "cell": {"a": 5.322, "b": 5.788, "c": 7.269, "beta": 106.56}, "sites": [["Y", "2e", 0.1094, 0.25, 0.4016], ["Mg", "2e", 0.0179, 0.25, 0.8942], ["Mg", "4f", 0.4865, 0.5014, 0.79], ["Ni", "2e", 0.6696, 0.25, 0.5348]]}}, "notes_on_the_results": {"notes": ["The relaxed crystal is itself among the listed phases, one from Alexandria.", "No lower state came from starting with parallel spins."]}, "run_times": {"relaxation_and_ground_state": ["The learned potential PET-OMat, first guess at the structure, which DFT may not use (10 atoms): 12 s on 4 vCPUs (AMD EPYC).", "r²SCAN single point, 2 runs (10 atoms): 11 s (150 k-points, light settings) and 21 s (48 k-points, spin-polarised) on 4 vCPUs (AMD EPYC).", "r²SCAN single point, 3 runs (10 atoms): from 9 s to 10 s (both of those: 150 k-points, spin-polarised, light settings) on 16 vCPUs (AMD EPYC), summing to 29 s.", "r²SCAN relaxation (10 atoms, 200 k-points, 6 steps): 13 s on 16 vCPUs (AMD EPYC).", "r²SCAN single point with band energies (10 atoms, 200 k-points, bands at 312 k-points): 11 s on 16 vCPUs (AMD EPYC).", "Together these used 17 vCPU-minutes."]}}